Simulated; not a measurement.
{"film": "borophosphosilicate glass with three B and two P to 14 Si", "guest": "Re", "charge": "0", "method": "Plane-wave PAW DFT in our DFT code, at Γ, in fixed periodic cells with one added atom of the guest. Many starts were proposed by a learned potential, and r²SCAN found every structure here, with a cutoff of 330 eV, coarse grids and a held total spin. Energies are single points at those structures, with a free spin and the program's search for lower electronic states, in r²SCAN, r²SCAN+rVV10 and PBEsol at 570 eV, and in HSE06 and DD-PBE0 at 510 eV. (The cutoffs are smooth, and the program's warnings quote their upper ends, 10% higher.) Another method may prefer another site, spin or path than r²SCAN's. DD-PBE0 is PBE0 with 1/ε∞ of exact exchange, here 0.46. A full shell with a wide gap was tested for a magnetic state only in r²SCAN. There is no spin–orbit coupling, and no thermal or zero-point term. A cell's highest filled and lowest empty Kohn–Sham levels are given where they lie at the guest, shifted for its images, which can put them outside the gap.", "cells": "The film is modelled by 5 periodic cells, with no surface, which were chosen from 12 for a low energy and a wide gap. Each was built from chosen groups, with no dangling bond, by Wooten, Winer and Weaire's bond switching on our own rough springs, at a chosen 2.18 g/cm³, so its chemistry is assumed, and a deposited film has more defects. The learned potential PET-MAD-S 1.6 then relaxed each, with or without a brief anneal, and kept whichever of 40 or more local disturbances lowered it, and r²SCAN+rVV10 relaxed it to zero stress. This record uses 2 of them.", "check_against_measurements": "This film and charge haven't been checked. In the method's main check, which it missed, singly charged ions' barriers in SiO₂ and As₂Se₃ were about a quarter too low. Six looser comparisons were from 56% too low to 31% too high, and four disputed or doubtful measurements were missed by factors of 2 to 9.", "known_errors": "Cells' barriers scatter by a median 21% of their mean. A missed chain leaves a barrier too high, and a missed site too low. Searched twice as hard from another seed, 11 barriers under 2.8 eV moved by a mean of 7% (37% at worst). Higher ones are usually too high: 11 moved by a mean of 12% (39% at worst), mostly downwards. The RPA, at r²SCAN's structures, differed from 113 full shells' barriers by a mean of 4%, and VASP's r²SCAN from 14 barriers by 1%. In cells four times as large, 9 barriers at charge +1 moved by a mean of 1.4%, and 3 other saddles weren't found again. Real films have rarer and deeper traps, and other defects, than a few small cells do.", "film_alone": {"atoms_in_a_cell": {"Si": 28, "B": 6, "P": 4, "O": 75}, "density_g_per_cm3": 2.26, "r²SCAN_permittivity_at_Γ_as_a_median_of_three_cells": {"static": 3.95, "optical": 2.19}, "gap_at_Γ_eV": {"r²SCAN": 5.89, "r²SCAN+rVV10": 5.76, "PBEsol": 5.25, "HSE06": 7.01, "DD-PBE0": 9.91}}, "definitions": "A cell's barrier is the highest top on the lowest chain of hops found that takes the guest from its lowest site to a site at least 10 Å away, and counts from the lowest site. The search, in r²SCAN, pulled the guest from the low sites in many directions, ran elastic bands between some of them, converged the saddles that mattered, and relaxed to both sides of each. The other methods were run only at the first site and r²SCAN's one or two highest tops, so they can miss their own highest. It's that atom's own barrier, with no field and no other defect. The charge is the whole cell's, and the barrier has no correction for its images. The film's strain energy is that of its atoms as they stand, with the guest taken away, over the untouched film. Its lasting change compares the last site with the first, each emptied and relaxed. Two of the film's atoms count as bonded up to 0.33 Å over their covalent radii's sum, unless both are Si, Ge, B or P and they share two or more N, O or C neighbours. A bond is listed as broken or made only if their distance also changes by over 0.5 Å, and a metal's contacts with metals, Si or Ge aren't listed.", "this_charge's_mean_energy_over_the_stablest_at_mid-gap_eV": {"r²SCAN": 0.0, "HSE06": 0.0}, "mean_barrier_eV": {"PBEsol": 4.67, "HSE06": 4.55, "DD-PBE0": 4.59}, "methods_spread_percent_of_r²SCAN's": 3, "methods_agree_on_the_cells'_order": true, "rates": {"about": "log₁₀ of the rate a second of such a move, from each method's mean barrier, with an assumed prefactor of 10¹³ a second, no field, and the film and the charge unchanged. An error of 0.2 eV is 1.5 powers of ten at 400 °C.", "100 °C": {"r²SCAN": -49.4, "r²SCAN+rVV10": -49.4, "PBEsol": -50.1, "HSE06": -48.5, "DD-PBE0": -49.0, "r²SCAN's_slowest_and_fastest_cells": [-62.3, -36.6]}, "400 °C": {"r²SCAN": -21.6, "r²SCAN+rVV10": -21.6, "PBEsol": -22.0, "HSE06": -21.1, "DD-PBE0": -21.4, "r²SCAN's_slowest_and_fastest_cells": [-28.7, -14.5]}}, "by_cell": {"cell 1": {"search": "439 pulls (159 of them drawing together atoms of the film that had lost a bond) and 16 bands met 283 sites and 22 converged saddles, in 27,303 force calls, of which the last 7,518 gained little or nothing.", "barrier_eV": {"r²SCAN": 3.67, "r²SCAN+rVV10": 3.66, "PBEsol": 3.6, "HSE06": 3.34, "DD-PBE0": 3.11}, "r²SCAN": {"lowest_site": {"film's_bonds_changed": {"broken": {"P–O": 3}}, "neighbours_Å": "O 1.70, O 1.89, O 1.90, P 2.19", "guest's_Bader_charge_e": 1.85, "cell's_moment_μB": 1.0, "guest's_Hirshfeld_moment_μB": 0.64, "highest_filled_level": {"over_the_film's_valence_edge_eV": 2.47, "share_on_the_guest": 0.48}, "lowest_empty_level": {"over_the_film's_valence_edge_eV": 3.93, "share_on_the_guest": 0.48}, "film's_strain_energy_eV": 14.02, "atoms_within_3.6_Å_of_the_guest_xyz": "O -0.58 0.05 -1.59; O -1.00 1.08 1.19; O 1.89 0.22 0.10; P -0.52 -2.10 0.36; B -2.22 1.60 0.88; O -2.89 1.01 -0.16; Si 2.69 1.62 0.26; O -0.02 -2.69 1.79; O 0.48 -0.54 3.26; O 1.94 0.17 -2.93"}, "highest_top": {"distance_from_the_lowest_site_Å": 8.3, "film's_bonds_changed_since_then": {"broken": {"P–O": 1}, "made": {"P–O": 3}}, "neighbours_Å": "O 1.66, O 2.51, O 2.67, Si 2.72, P 2.97", "guest's_Bader_charge_e": 0.98, "cell's_moment_μB": 3.0, "guest's_Hirshfeld_moment_μB": 2.35, "highest_filled_level": {"over_the_film's_valence_edge_eV": 3.25, "share_on_the_guest": 0.58}, "lowest_empty_level": {"over_the_film's_valence_edge_eV": 4.02, "share_on_the_guest": 0.58}, "film's_strain_energy_eV": 8.1, "atoms_within_3.6_Å_of_the_guest_xyz": "O -1.65 -0.18 0.05; O 2.46 0.08 -0.49; O 0.46 -2.54 0.69; Si -0.22 1.91 1.92; O 0.71 0.73 2.71; P -0.97 1.39 -2.44; O 0.03 3.13 0.77; O -1.83 1.63 2.11; O 1.76 2.55 -1.20; Si 2.89 1.71 -0.43; O -1.99 -2.45 -1.29; Si 0.38 3.31 -0.78; O -0.71 2.89 -1.92"}, "hops": [{"top_eV": 2.94, "top_is": "the highest point of a pull or a band, as no saddle converged", "neighbours_at_the_top_Å": "O 1.68, O 2.12, P 2.18, O 2.23, B 2.85", "next_site_eV": 1.38, "neighbours_there_Å": "O 1.72, P 2.20, B 2.21, O 2.34, O 2.44, O 2.46", "guest_moves_Å": 2.1, "film's_largest_move_Å": 2.1, "lesser_sites_passed": 2}, {"top_eV": 3.61, "top_is": "the highest point of a pull or a band, as no saddle converged", "neighbours_at_the_top_Å": "O 1.68, O 1.98, B 2.14, O 2.46", "next_site_eV": 1.49, "neighbours_there_Å": "O 1.69, O 2.03, B 2.10, P 2.33", "guest_moves_Å": 1.3, "film's_largest_move_Å": 1.9, "lesser_sites_passed": 1}, {"top_eV": 3.54, "neighbours_at_the_top_Å": "O 1.82, O 1.93, B 2.08, P 2.35", "next_site_eV": 1.14, "neighbours_there_Å": "O 1.78, P 2.19, O 2.50, O 2.71", "guest_moves_Å": 1.4, "film's_largest_move_Å": 2.1}, {"top_eV": 3.6, "neighbours_at_the_top_Å": "O 1.74, O 2.14", "next_site_eV": 1.76, "neighbours_there_Å": "O 1.67, O 1.88, Si 2.40, O 2.65", "guest_moves_Å": 3.1, "film's_largest_move_Å": 2.1, "lesser_sites_passed": 1}, {"top_eV": 3.54, "neighbours_at_the_top_Å": "O 1.89, O 1.90, Si 2.41", "next_site_eV": 1.65, "neighbours_there_Å": "O 1.70, O 1.93, P 2.38, Si 2.38", "guest_moves_Å": 1.9, "film's_largest_move_Å": 1.9, "lesser_sites_passed": 5}, {"top_eV": 3.67, "neighbours_at_the_top_Å": "O 1.66, O 2.51, O 2.67, Si 2.72, P 2.97", "next_site_eV": 1.4, "neighbours_there_Å": "O 1.91, O 1.94, O 2.09, O 2.39", "guest_moves_Å": 6.9, "film's_largest_move_Å": 4.6, "lesser_sites_passed": 3}], "film's_bonds_changed_at_the_end": {"broken": {"Si–O": 1, "P–O": 1}, "made": {"Si–O": 1, "P–O": 3}}, "lasting_change_in_the_film_eV": 5.21}}, "cell 2": {"search": "6 paths that a learned potential proposed, 259 pulls (90 of them drawing together atoms of the film that had lost a bond) and 7 bands met 256 sites and 21 converged saddles, in 22,184 force calls, of which the last 8,245 gained little or nothing.", "barrier_eV": {"PBEsol": 5.73, "HSE06": 5.75, "DD-PBE0": 6.06}, "r²SCAN": {"lowest_site": {"film's_bonds_changed": {"broken": {"P–O": 2}, "made": {"Si–O": 1}}, "neighbours_Å": "O 1.72, O 1.88, P 2.28, O 2.34, P 2.42", "guest's_Bader_charge_e": 1.65, "cell's_moment_μB": 1.0, "guest's_Hirshfeld_moment_μB": 0.55, "highest_filled_level": {"over_the_film's_valence_edge_eV": 2.77, "share_on_the_guest": 0.49}, "lowest_empty_level": {"over_the_film's_valence_edge_eV": 3.93, "share_on_the_guest": 0.42}, "film's_strain_energy_eV": 13.01, "atoms_within_3.6_Å_of_the_guest_xyz": "O 1.44 -0.37 0.87; O -1.27 1.12 0.81; P 0.91 1.65 -1.29; O -1.43 -1.13 1.47; P 0.33 -1.63 -1.77; Si -2.57 0.23 1.60; O -2.43 1.18 -1.89; O 2.03 1.18 -2.32; O -0.13 2.47 -2.19; O 1.79 -1.46 -2.36; O 1.70 2.83 -0.58; O 0.32 -3.15 -1.37; O -0.63 -1.69 -3.01; Si -1.96 -2.67 1.24"}, "highest_top": {"distance_from_the_lowest_site_Å": 0.6, "film's_bonds_changed_since_then": {"broken": {"Si–O": 1}, "made": {"P–O": 1}}, "neighbours_Å": "O 1.71, P 2.28, P 2.77", "guest's_Bader_charge_e": 1.12, "cell's_moment_μB": 1.0, "guest's_Hirshfeld_moment_μB": 0.95, "highest_filled_level": {"over_the_film's_valence_edge_eV": 1.48, "share_on_the_guest": 0.34}, "lowest_empty_level": {"over_the_film's_valence_edge_eV": 2.15, "share_on_the_guest": 0.57}, "film's_strain_energy_eV": 12.32, "atoms_within_3.6_Å_of_the_guest_xyz": "O -1.35 0.92 0.52; P 0.58 1.63 -1.48; P 0.52 -2.15 -1.67; O 1.55 0.97 -2.50; O 1.75 -2.48 -0.97; O -0.61 2.26 -2.28; O 1.38 2.90 -1.00; O -2.43 -1.64 1.68; O -0.98 -1.85 -2.71; O -2.86 0.87 -1.90"}, "hops": [{"top_eV": 2.97, "top_is": "the highest point of a pull or a band, as no saddle converged", "neighbours_at_the_top_Å": "O 1.73, O 1.83, O 2.18, P 2.27, P 2.35", "next_site_eV": 0.5, "neighbours_there_Å": "O 1.74, O 1.76, P 2.26, P 2.36", "guest_moves_Å": 0.5, "film's_largest_move_Å": 1.5}, {"top_is": "the highest point of a pull or a band, as no saddle converged", "neighbours_at_the_top_Å": "O 1.71, P 2.28, P 2.77", "next_site_eV": 1.84, "neighbours_there_Å": "O 1.73, P 2.18, O 2.39, O 2.40", "guest_moves_Å": 2.6, "film's_largest_move_Å": 3.1}, {"top_eV": 5.28, "top_is": "the highest point of a pull or a band, as no saddle converged", "neighbours_at_the_top_Å": "O 1.71, O 2.02, O 2.17, Si 2.20", "next_site_eV": 1.87, "neighbours_there_Å": "O 1.72, O 2.01, O 2.07, O 2.19, Si 2.31", "guest_moves_Å": 4.8, "film's_largest_move_Å": 4.1, "lesser_sites_passed": 1}, {"top_eV": 4.49, "top_is": "the highest point of a pull or a band, as no saddle converged", "neighbours_at_the_top_Å": "O 1.92, O 1.97, O 2.19, Si 2.44, O 2.57", "next_site_eV": 2.24, "neighbours_there_Å": "O 1.82, O 2.03, O 2.04, O 2.23, Si 2.41", "guest_moves_Å": 1.2, "film's_largest_move_Å": 2.6, "lesser_sites_passed": 3}, {"top_eV": 4.44, "neighbours_at_the_top_Å": "O 1.88, O 1.91, O 2.12, Si 2.36", "next_site_eV": 3.96, "neighbours_there_Å": "O 1.98, O 2.07, O 2.08, O 2.19", "guest_moves_Å": 2.0, "film's_largest_move_Å": 1.4, "lesser_sites_passed": 1}, {"top_eV": 4.97, "top_is": "the highest point of a pull or a band, as no saddle converged", "neighbours_at_the_top_Å": "O 2.04, O 2.12, O 2.17, O 2.30, O 2.41", "next_site_eV": 4.82, "neighbours_there_Å": "O 1.80, O 2.13, O 2.14", "guest_moves_Å": 2.1, "film's_largest_move_Å": 1.3, "lesser_sites_passed": 4}], "film's_bonds_changed_at_the_end": {"broken": {"Si–O": 2}, "made": {"Si–O": 1, "B–O": 1, "P–O": 1}}, "lasting_change_in_the_film_eV": 0.76}}}, "doubts": ["Some of these results are doubtful; see the notes after them."], "notes_on_the_results": {"doubts": ["At the highest top in cell 1, the state in r²SCAN, r²SCAN+rVV10, HSE06 and DD-PBE0 has a moment of about 3 μB, but the structure was found with 1.", "In cell 1 the guest leaves the film damaged, so a lower way probably exists, which may be a collective one.", "The highest top in cell 2 is the highest point of a pull or a band, as no saddle converged, so it's rough."]}, "run_times": ["further relaxations at one charge, in r²SCAN at the searches' cutoff, in our DFT code, 2 runs (114 atoms): 303 to 315 s each on one H100.", "a stretch of the search for hops, in r²SCAN at the searches' cutoff, in our DFT code, 6 runs (114 atoms): 226 to 4,222 s each on one H100.", "searches for saddles and their ends with a learned potential, and not DFT, 4 runs (114 atoms): 494 to 766 s each on one shared H100.", "bands that could complete a lower chain, in r²SCAN at the searches' cutoff, in our DFT code (114 atoms): 223 s on one H100.", "single points in r²SCAN, with the search for lower states, in our DFT code, 8 runs (113 to 114 atoms): 58 to 1,744 s each on 8 vCPUs (AMD EPYC 9755).", "single points in r²SCAN, then r²SCAN+rVV10, then PBEsol, with the search for lower states, in our DFT code, 5 runs (114 atoms): 282 to 477 s each on 8 vCPUs (AMD EPYC 9755).", "single points in HSE06, then DD-PBE0, with the search for lower states, in our DFT code, 5 runs (114 atoms): 32 to 57 s each on one H100.", "relaxations of the film with the guest taken out, in r²SCAN at the searches' cutoff, in our DFT code, 2 runs (113 atoms): 519 to 923 s each on 4 vCPUs (AMD EPYC 9755).", "saddles from proposed paths, in r²SCAN at the searches' cutoff, in our DFT code (114 atoms): 949 s on one H100."]}